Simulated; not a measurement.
{"film": "amorphous In–W–Zn oxide (In:W:Zn = 3:1:2)", "defect": "a proton", "series": "Protons in whole cells of amorphous oxides, from film to film", "method": "Plane-wave PAW DFT in our DFT code, at the one k-point (¼, ¼, ¼) and at the film's own fixed lattice. r²SCAN found the structures, with the middle of a smooth cutoff at 330 eV in the searches and then at 540 eV. HSE06, DD-PBE0 and HISS are single points at those structures, at 510 eV. DD-PBE0 has 1/ε∞ = 0.254 of exact exchange, by the film's calculated ε∞, and HISS is a double range-separated hybrid. An even number of electrons was relaxed without spin, and then tested for a lower magnetic state in r²SCAN, but in the hybrids' single points only where W has about a fifth or more of r²SCAN's highest filled level. \"HSE06, relaxed\" has each structure converged again in HSE06. The search alone was at the k-point (½, ½, ½). A site is named by the metals about its O in the perfect film. The proton was relaxed from three starts on every O, and from more on the lower ones, with no anneal of the film. The hydride was relaxed in holes throughout the cell, and again about the lowest. No search was made for single electrons on one or two W ions, which r²SCAN may not hold. A minimum or a hop wasn't kept if its atoms that move over 0.5 Å are 20 or more, and form a chain across the cell, and so join their own images. A glass can relax for good when it's disturbed. So at low or limiting minima the defect was undone and the film relaxed, and any gain of over 0.05 eV was added back there, and at each minimum that is nearer to that film than to the first. That test can miss a gain, so a low site may still owe some of its depth to one. It can also find a gain that a form hadn't taken, which puts that form too high. H⁻ was also searched at a few single sites of the same cell, at (¼, ¼, ¼) and with its hops. The lowest of those forms count too where, after tests for a chain and for a gain, they lie clearly under the others in r²SCAN or in a hybrid's single point. At −1, H was also searched throughout the cell as a hydroxyl beside two electrons that metals trap, mostly by drawing two metals together as the O between them made way, or by making room for a lone pair on any Sn, Sb or Ge. That search was at (¼, ¼, ¼), and passed over any form whose undoing left the glass itself lower. Each such form has its own correction for images. It had no hops, so how fast it arises is unknown. Hops between those minima were then tried in rounds, the likeliest to carry the flow first, by nudged elastic bands or from guessed saddles, and each saddle was converged and relaxed down both sides. It gets the lesser of their gains, and lies no lower than either. A converged elastic band also joins its own ends, at its top, and a low one that failed to was run longer, with twice the images. A band can step over a narrow saddle or a gain, or pass through a minimum or a hop that spans the cell, and so may join its ends too low. The search paired only minima whose O lie within 3.5 Å in the perfect film, and tried at most two hops between two O. But the film can shift two O together, so a last stage also allowed pairs whose O lie further apart, and any hop that was guessed to be low. It tried those that were likely to lower the way across, in up to six rounds. The long-range barrier is the top of the lowest way that was found from a site to its own periodic image, over the cell's lowest site, without the zero-point energy. The diffusivity D is that of one defect in equilibrium on the whole periodic network, as the mean of three axes. The search aims at the lowest way in any direction, so D is often that of one channel, which repeats from cell to cell. Rates are from harmonic transition-state theory with quantum modes and no thermal expansion, times Skodje and Truhlar's tunnelling factor for a parabolic barrier. A prefactor is one saddle's rate divided by exp(−barrier/kT), so it includes the zero-point energy, which the barrier leaves out. Every method's rate has r²SCAN's prefactor, in which any other mode within 15 cm⁻¹ of zero counts as 15. The modes are the whole cell's, at the search's settings. A site's share of the time includes its vibrations' free energy, and a rate from the lowest site counts only for that site's share. Only the sites and saddles that matter most were converged at 540 eV, and have their own hybrids and modes. The rest keep the search's energies, moved as those moved on average, though a hybrid can reorder them by a few tenths of an eV. A step's free energy is never taken as lower than that of either end. Where unconverged minima more than halved D in that way, the weightiest were converged too. A missed hop would make D too low, and a missed deeper site too high. A real film also has rarer and deeper sites than one cell, and other defects that trap, so fewer defects should move more slowly there. A formation energy has the Fermi level at the same method's conduction edge, with the atoms at rest, counts O from ½O₂ and H from ½H₂, and has Kumagai and Oba's correction for a charge's images, as the mean over the cell's converged structures at that charge. The level is the Fermi level at which the lowest forms that were found at the two charges tie, wherever they lie in the cell. It's counted from that edge, so one in the gap is negative. D at the edge is for the Fermi level at the conduction edge, if the proton freely becomes the cell's lowest hydride or, where that was searched, its lowest hydroxyl beside two trapped electrons, which are assumed not to move. It counts H's own three modes in each. A hydride can in fact hop, which may raise it by several decades where the (+1/−1) level is in the gap, while a lower form at −1 would lower it. A metal counts as bonded to O and to H within 2.65 and 2.45 Å for In, 2.55 and 2.25 Å for W and 2.5 and 2.25 Å for Zn. A bond to O is broken or made if it passes that by 0.15 Å on both sides.", "film's_making": "The film is modelled by 6 cubic and periodic cells of 155 atoms, with no surface and no hydrogen of their own. They're fully oxidised (In at +3, W at +6, Zn at +2), so no cation dopes them, and they have no carriers. A learned potential cooled each from a melt, at 30 K/ps from 1,900 to 700 K, at no pressure. Its cations began mixed at random, and cells so small can't show whether they would separate. r²SCAN relaxed the cells to zero pressure, though a cube keeps a shear stress, mostly of 1 to 2 GPa, and aged them: it put a vacancy (neutral, and +2) or a proton at each O, or a hydride beside each metal atom, relaxed, undid that and relaxed again, and kept forms that were over 0.04 eV lower with no O–O or metal–metal bond. A wider search can still find lower ones. A sputtered or ALD film isn't made so, and its structure may differ.", "known_errors": "The following tests are of the same methods in amorphous In–Ga–Zn oxides, and not in this film. In six cells of different compositions, r²SCAN's search went on with more starts at every O and about 70% more hops, but within its limits on which minima it pairs. That moved the barrier by at most 0.04 eV (3%), and D at 300 °C by at most 0.4 of a decade. An anneal by a learned potential, of 32 ps at up to 900 K, then led to a deeper site in two, by 0.12 and 0.18 eV (9 and 15% of the barrier, and about a decade in D), or in all six, by up to 0.5, if changes that span the cell count. In 14 cells the lowest site and the two weightiest saddles were converged again in a cell eight times as large, in r²SCAN at the lower cutoff and with no new search. The heights of 27 saddles moved by 0.12 eV (root mean square; 9% of the mean barrier), and by up to 0.3, while 1 didn't converge. None of those cells was of lowered density. Some of a site's depth in a hybrid may be a gain of the film's that r²SCAN lacks. The remaining tests were of single hops in such films. At the full cutoff and with opposite finite differences, 12 hops' r²SCAN prefactors moved by 0.08 of a decade (root mean square; 20%), but the harmonic approximation itself wasn't tested. At the same structures, 31 r²SCAN barriers differed in VASP by 0.05 eV (root mean square; 6%). Against the RPA at the same structures, 36 barriers of defects with H were on average 12% lower in r²SCAN, and 7 to 8% in HSE06 and DD-PBE0, while HISS's scattered by 12%. For 24 of bare vacancies, the root mean square difference was 5% in HSE06 and DD-PBE0, 10% in r²SCAN and 14% in HISS.", "lab_check": "Nothing that this method gives for defects in this film has been checked against measurements. Against six measured amorphous oxides with Sn or Mg, HSE06's gaps were on average 31% too narrow, and HISS's and DD-PBE0's 12 and 15% off (root mean squares). What follows is of the same method in oxides of In, Ga and Zn alone. For H⁺ in crystalline In₂O₃, HSE06's diffusivity at 450 °C was 6 times the measured one, within our bar of 30 times, but its activation energy was 44% (0.21 eV) too high, which misses our bar of 25%. In amorphous InGaZnO₄, HSE06's diffusivity (a geometric mean of eight cells) was off from four measured ones by a factor of 12 (from the logarithms' root mean square), within the bar of 30, being about 12 times too low at 100 °C and 19 times too high at 400. Its activation energy was 54% (0.44 eV) over the slope through those four, which misses the bar of 25%, and the other methods' were 46 to 68% over. The search was widened after the first comparison, in which HSE06 had a factor of 14 and 61%. The four are from one study, by way of a later paper's figure, of films rich in H whose ratio we took to be 1:1:1, and don't lie on one line: deuterium's slope up to 200 °C is 0.89 eV, and H's from 300 °C is 1.29. In crystalline ZnO, where we set no bar as measured slopes disagree, HSE06's diffusivity at 300 °C was about 85 times two measured ones, which traps may lower. Models of films' anneals and transistors' drift that were built on like calculations have missed their tests against measurements.", "cell": {"name": "cell 2", "atoms": "In30 W10 Zn20 O95", "side_Å": 12.64, "film's_density_g/cm³": 6.67, "defects_per_cm³": "5e+20"}, "search": "426 relaxations and 360 tried hops gave 354 minima and 275 saddles that were kept. Of those, 7 sites and 8 tops were converged at 540 eV and kept, which in r²SCAN at 300 °C have 93% of the defect's time and 75% of the resistance. The main ones are given.", "lowest_sites": [{"site": "O 114 (In3Zn)", "hydrogen": [{"nearest_O_Å": 1.029, "next_O_Å": 1.52, "between_those_O_Å": 2.52, "nearest_O's_metals": "In at 2.21 Å (5 O), In at 2.25 Å (6 O), In at 2.25 Å (5 O)", "Bader_charge_e": 0.63}], "film's_change": {"furthest_move": "Zn by 0.88 Å", "move_over_0.5_Å": "1 Zn and 1 O", "bonds_broken": "1 In–O and 2 Zn–O", "bonds_made": "1 Zn–O"}, "over_the_lowest_eV": {"r²SCAN": 0.0, "HSE06": 0.0, "DD-PBE0": 0.0, "HISS": 0.0, "HSE06, relaxed": 0.0}, "share_of_the_defect's_time_in_r²SCAN": {"100 °C": "5%", "400 °C": "2%"}}, {"site": "O 114 (In3Zn)", "hydrogen": [{"nearest_O_Å": 0.993, "next_O_Å": 1.7, "between_those_O_Å": 2.63, "nearest_O's_metals": "In at 2.22 Å (5 O), In at 2.24 Å (6 O), In at 2.34 Å (6 O)", "Bader_charge_e": 0.62}], "film's_change": {"furthest_move": "Zn by 0.85 Å", "move_over_0.5_Å": "2 Zn, 2 O and 1 In", "bonds_broken": "1 In–O and 3 Zn–O", "bonds_made": "3 In–O and 1 Zn–O"}, "over_the_lowest_eV": {"r²SCAN": 0.01, "HSE06": 0.07, "DD-PBE0": 0.06, "HISS": 0.11, "HSE06, relaxed": 0.06}, "share_of_the_defect's_time_in_r²SCAN": {"100 °C": "3%", "400 °C": "2%"}}, {"site": "O 126 (InZn3)", "hydrogen": [{"nearest_O_Å": 0.973, "next_O_Å": 2.26, "between_those_O_Å": 3.2, "nearest_O's_metals": "Zn at 2.02 Å (4 O), Zn at 2.02 Å (5 O), Zn at 2.14 Å (4 O)", "Bader_charge_e": 0.59}], "film's_change": {"furthest_move": "In by 1.40 Å", "move_over_0.5_Å": "2 In, 4 Zn and 8 O", "bonds_broken": "4 In–O and 5 Zn–O", "bonds_made": "4 In–O and 3 Zn–O"}, "over_the_lowest_eV": {"r²SCAN": 0.06, "HSE06": 0.16, "DD-PBE0": 0.17, "HISS": 0.21, "HSE06, relaxed": 0.14}, "share_of_the_defect's_time_in_r²SCAN": {"100 °C": "71%", "400 °C": "72%"}}], "lowest_way_across_in_r²SCAN": {"steps": 20, "sites": "O 153 (In2WZn), O 145 (InWZn2), O 74 (In3Zn), O 154 (In3), O 69 (InW), O 103 (In2Zn), O 133 (InZn3), O 96 (InZn3), O 137 (In3), O 153 (In2WZn)"}, "limiting_steps": [{"step": "the proton turns on its O", "top": "a saddle", "sites": ["InW"], "H_moves_Å": 2.35, "film's_change": {"furthest_move": "O by 0.48 Å"}, "hydrogen": [{"nearest_O_Å": 0.963, "next_O_Å": 2.41, "between_those_O_Å": 3.16, "nearest_O's_metals": "W at 2.08 Å (6 O), In at 2.12 Å (5 O)", "Bader_charge_e": 0.58}], "atoms_within_3.5_Å_of_the_moving_H_xyz": "H 0.00 0.00 0.00; O -0.22 0.71 0.61; O 1.89 -1.48 -0.24; O -1.38 -1.87 0.91; O 1.89 1.20 -1.13; W 1.20 2.22 0.45; In -1.03 -0.13 2.38; In 0.15 -2.59 -0.37; O -0.17 -1.71 -2.32; O 2.34 1.08 1.42; In 1.94 -0.75 -2.19; O 0.10 2.88 -0.95; Zn 2.75 -0.88 1.35; O -1.00 0.91 -3.06", "imaginary_wavenumber_cm⁻¹": 252, "over_the_lowest_site_eV": {"r²SCAN": 1.03, "HSE06": 1.08, "DD-PBE0": 1.08, "HISS": 1.16, "HSE06, relaxed": 1.08}, "prefactor_from_r²SCAN's_lowest_site_THz": {"100 °C": 46.0, "200 °C": 49.0, "300 °C": 53.0, "400 °C": 58.0}, "share_of_the_network's_resistance_in_r²SCAN": {"100 °C": "42%", "400 °C": "22%"}}, {"step": "the film rearranges about the defect", "top": "a shallow minimum, from which the path falls with no saddle", "sites": ["InW"], "H_moves_Å": 0.07, "film's_change": {"furthest_move": "Zn by 0.42 Å", "bonds_broken": "1 Zn–O", "bonds_made": "1 Zn–O"}, "hydrogen": [{"nearest_O_Å": 0.996, "next_O_Å": 1.72, "between_those_O_Å": 2.71, "nearest_O's_metals": "W at 2.06 Å (6 O), In at 2.13 Å (5 O)", "Bader_charge_e": 0.6}], "atoms_within_3.5_Å_of_the_moving_H_xyz": "H 0.00 0.00 0.00; O -0.59 0.74 0.31; O 1.19 -1.16 -0.43; O 1.40 1.40 -1.42; W 0.67 2.36 0.19; O 1.86 1.27 1.15; In -0.43 -2.44 -0.65; In -1.54 0.02 2.08; Zn 2.25 -0.71 1.12; O -1.94 -1.76 0.66; In 1.38 -0.59 -2.43; O -0.69 -1.57 -2.62; O -0.45 2.99 -1.21", "over_the_lowest_site_eV": {"r²SCAN": 0.96, "HSE06": 1.0, "DD-PBE0": 1.01, "HISS": 1.09, "HSE06, relaxed": 0.97}, "share_of_the_network's_resistance_in_r²SCAN": {"100 °C": "13%", "400 °C": "12%"}}, {"step": "the proton moves to another O", "top": "a saddle", "sites": ["In2Zn", "InW"], "H_moves_Å": 0.65, "film's_change": {"furthest_move": "Zn by 0.64 Å", "move_over_0.5_Å": "1 Zn", "bonds_broken": "1 Zn–O", "bonds_made": "1 Zn–O"}, "hydrogen": [{"nearest_O_Å": 1.098, "next_O_Å": 1.37, "between_those_O_Å": 2.46, "nearest_O's_metals": "W at 1.95 Å (6 O), In at 2.14 Å (5 O)", "Bader_charge_e": 0.62}], "atoms_within_3.5_Å_of_the_moving_H_xyz": "H 0.00 0.00 0.00; O -0.69 0.79 0.32; O 0.92 -0.95 -0.35; O 1.24 1.52 -1.44; W 0.41 2.39 0.20; Zn 2.13 -0.55 1.13; In -0.61 -2.34 -0.67; O 1.73 1.42 1.15; In -1.70 0.09 2.07; In 1.22 -0.45 -2.41; O -2.11 -1.65 0.66; O -0.81 -1.47 -2.62; O -0.60 3.12 -1.21", "imaginary_wavenumber_cm⁻¹": 261, "over_the_lowest_site_eV": {"r²SCAN": 0.97, "HSE06": 0.99, "DD-PBE0": 0.99, "HISS": 1.06, "HSE06, relaxed": 0.98}, "prefactor_from_r²SCAN's_lowest_site_THz": {"100 °C": 150.0, "200 °C": 100.0, "300 °C": 81.0, "400 °C": 70.0}, "share_of_the_network's_resistance_in_r²SCAN": {"100 °C": "12%", "400 °C": "11%"}}, {"step": "the proton moves to another O", "top": "a saddle", "sites": ["In3", "In2WZn"], "H_moves_Å": 2.2, "film's_change": {"furthest_move": "Zn by 0.77 Å", "move_over_0.5_Å": "1 Zn and 1 O", "bonds_broken": "2 In–O and 1 Zn–O", "bonds_made": "1 In–O and 1 Zn–O"}, "hydrogen": [{"nearest_O_Å": 1.14, "next_O_Å": 1.35, "between_those_O_Å": 2.42, "nearest_O's_metals": "Zn at 2.10 Å (5 O), In at 2.11 Å (5 O), In at 2.26 Å (6 O)", "Bader_charge_e": 0.6}], "atoms_within_3.5_Å_of_the_moving_H_xyz": "H 0.00 0.00 0.00; O -0.73 -0.51 0.70; O 0.30 0.77 -1.07; In -1.82 0.75 -0.82; Zn 0.00 -2.44 0.33; O 1.02 -1.96 -1.34; In -0.59 0.63 2.48; O -0.90 2.28 1.16; In 0.60 -0.42 -2.88; O -1.69 -0.64 -2.44; In 2.75 -1.50 -0.14; O 3.05 0.52 -0.53; O 1.49 -2.25 1.62; In 1.76 2.33 -1.26; O 1.48 0.91 2.91; O -1.84 -2.92 -0.33", "imaginary_wavenumber_cm⁻¹": 636, "over_the_lowest_site_eV": {"r²SCAN": 1.1, "HSE06": 1.19, "DD-PBE0": 1.2, "HISS": 1.44, "HSE06, relaxed": 1.21}, "prefactor_from_r²SCAN's_lowest_site_THz": {"100 °C": 2100.0, "200 °C": 1100.0, "300 °C": 720.0, "400 °C": 560.0}, "share_of_the_network's_resistance_in_r²SCAN": {"100 °C": "7%", "400 °C": "8%"}, "sets_the_barrier_in": ["r²SCAN"]}, {"step": "the proton turns on its O", "top": "a saddle", "sites": ["In3Zn"], "H_moves_Å": 1.95, "film's_change": {"furthest_move": "In by 0.97 Å", "move_over_0.5_Å": "2 In, 1 Zn and 3 O", "bonds_broken": "2 In–O and 1 Zn–O", "bonds_made": "3 In–O and 3 Zn–O"}, "hydrogen": [{"nearest_O_Å": 0.966, "next_O_Å": 1.98, "between_those_O_Å": 2.85, "nearest_O's_metals": "Zn at 2.00 Å (5 O), In at 2.09 Å (6 O)", "Bader_charge_e": 0.57}], "atoms_within_3.5_Å_of_the_moving_H_xyz": "H 0.00 0.00 0.00; O 0.55 -0.64 -0.47; O -0.13 1.72 0.98; O -2.04 -0.03 -0.86; In -0.93 1.67 -1.25; In 0.79 0.32 2.20; In 0.28 -2.57 0.27; Zn 2.51 -0.80 -0.86; O 1.11 -1.69 2.23; O 0.89 2.72 -1.43; O 3.13 0.26 0.69; O -0.72 0.69 -3.11; O -1.49 -2.88 -0.96; In -1.82 -1.35 -2.52; O -1.06 -0.10 3.31", "imaginary_wavenumber_cm⁻¹": 297, "over_the_lowest_site_eV": {"r²SCAN": 1.17, "HSE06": 1.13, "DD-PBE0": 1.13, "HISS": 1.18, "HSE06, relaxed": 1.16}, "prefactor_from_r²SCAN's_lowest_site_THz": {"100 °C": 89.0, "200 °C": 100.0, "300 °C": 110.0, "400 °C": 120.0}, "share_of_the_network's_resistance_in_r²SCAN": {"100 °C": "0%", "400 °C": "1%"}, "sets_the_barrier_in": ["HSE06", "DD-PBE0", "HISS", "HSE06, relaxed"]}], "long-range_barrier_eV": {"r²SCAN": 1.1, "HSE06": 1.13, "DD-PBE0": 1.13, "HISS": 1.18, "HSE06, relaxed": 1.16}, "its_range_across_methods": {"eV": 0.08, "percent_of_their_mean": 7}, "that_barrier_plus_the_lowest_site's_formation_energy_eV": {"r²SCAN": 0.43, "HSE06, relaxed": 0.74}, "level_(+1/−1)_between_the_lowest_forms,_with_H⁻_alone_at_−1,_from_the_conduction_edge_eV": {"r²SCAN": 0.32, "HSE06": 0.13, "DD-PBE0": -0.22, "HISS": -0.27, "HSE06, relaxed": 0.09}, "that_level_with_the_lower_of_H⁻_and_a_hydroxyl_beside_two_trapped_electrons_eV": {"r²SCAN": 0.0, "HSE06": -0.24, "DD-PBE0": -0.59, "HISS": -0.64, "HSE06, relaxed": -0.28}, "methods_agree_on_that_one's_sign": false, "diffusivity": {"100 °C": {"log10_of_D_in_cm²/s": {"r²SCAN": -15.9, "HSE06": -15.5, "DD-PBE0": -15.5, "HISS": -16.5, "HSE06, relaxed": -15.7}, "range_in_decades": 0.9, "log10_of_D_at_the_edge": {"r²SCAN": -15.9, "HSE06": -21.5, "DD-PBE0": -30.9, "HISS": -33.2, "HSE06, relaxed": -22.4}, "proton's_over_deuteron's_in_r²SCAN": 1.5}, "200 °C": {"log10_of_D_in_cm²/s": {"r²SCAN": -13.1, "HSE06": -12.6, "DD-PBE0": -12.6, "HISS": -13.2, "HSE06, relaxed": -12.8}, "range_in_decades": 0.6, "log10_of_D_at_the_edge": {"r²SCAN": -13.1, "HSE06": -17.1, "DD-PBE0": -24.5, "HISS": -26.3, "HSE06, relaxed": -17.8}, "proton's_over_deuteron's_in_r²SCAN": 1.5}, "300 °C": {"log10_of_D_in_cm²/s": {"r²SCAN": -11.2, "HSE06": -10.8, "DD-PBE0": -10.8, "HISS": -11.2, "HSE06, relaxed": -10.9}, "range_in_decades": 0.5, "proton's_over_deuteron's_in_r²SCAN": 1.5}, "400 °C": {"log10_of_D_in_cm²/s": {"r²SCAN": -10.0, "HSE06": -9.5, "DD-PBE0": -9.5, "HISS": -9.8, "HSE06, relaxed": -9.6}, "range_in_decades": 0.5, "log10_of_D_at_the_edge": {"r²SCAN": -10.0, "HSE06": -12.1, "DD-PBE0": -17.3, "HISS": -18.6, "HSE06, relaxed": -12.6}, "proton's_over_deuteron's_in_r²SCAN": 1.5}}, "Arrhenius_fit_of_D": {"activation_energy_eV": {"r²SCAN": 0.99, "HSE06": 1.0, "DD-PBE0": 1.0, "HISS": 1.1, "HSE06, relaxed": 1.01}, "log10_of_D0_in_cm²/s": {"r²SCAN": -2.6, "HSE06": -2.0, "DD-PBE0": -1.9, "HISS": -1.6, "HSE06, relaxed": -2.1}}, "notes": ["The defect was undone at 53 minima of charge +1, and the film gained under 0.05 eV at each.", "At 1 of these sites and saddles the modes failed, or didn't suit a minimum or a saddle, so the others' stand in."], "run_times": ["rough r²SCAN relaxations of a search, in our DFT code, 59 runs (155 atoms): 40 to 489 s each on 4 vCPUs (AMD EPYC, AMD EPYC 9755, Intel Xeon).", "rough r²SCAN searches for saddles, from guesses or nudged elastic bands, with their descents, in our DFT code, 357 runs (156 atoms): 105 to 5,868 s each on 4 vCPUs (AMD EPYC, AMD EPYC 9755, Intel Xeon).", "rough r²SCAN nudged elastic bands with twice the images, and their saddles and descents, in our DFT code, 3 runs (156 atoms): 629 to 1,121 s each on 8 vCPUs (AMD EPYC, Intel Xeon).", "r²SCAN relaxation and single point, in our DFT code, 8 runs (156 atoms): 236 to 351 s each on 8 vCPUs (AMD EPYC, Intel Xeon).", "single points in HSE06, DD-PBE0, HISS, with the search for lower states, in our DFT code, 15 runs (156 atoms): 42 to 76 s each on one H100.", "HSE06 relaxation and single point, in our DFT code, 8 runs (156 atoms): 23 to 35 s each on one H100.", "the whole cell's rough r²SCAN force constants, by finite differences, in our DFT code, 14 runs (156 atoms): 111 to 150 s each on one H100.", "r²SCAN saddle search and single point, in our DFT code, 7 runs (156 atoms): 351 to 831 s each on 8 vCPUs (AMD EPYC, Intel Xeon).", "HSE06 saddle search and single point, in our DFT code, 7 runs (156 atoms): 35 to 74 s each on one H100.", "the molecule H₂ in each method, in our DFT code (2 atoms): 42 s on one H200."]}